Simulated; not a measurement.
{"title": "H₂Se(g) → SeH* + H*, at two bonded surface atoms (bare Ge and bare Ge) on otherwise H-covered Ge(110)", "sort": "dissociative adsorption", "process": "epitaxy on Ge from the vapour, or its doping, pretreatment or contamination", "equation": "H₂Se(g) → SeH* + H*", "surface": "H-covered Ge(110): unreconstructed. Each dangling bond bears H, except at the reacting site. The site is two bonded surface atoms (Ge and Ge), which are bare. What it costs to uncover a site isn't counted. In the equation, * marks a group on the surface.", "molecules": ["hydrogen selenide"], "series": [{"series": "dissociative adsorption, as the reaction changes (crystal: Ge; face: (110); cover of the other sites: H; at two bonded surface atoms (bare Ge and bare Ge))", "what_changes": "the reaction", "here": "H₂Se(g) → SeH* + H*"}, {"series": "dissociative adsorption, as the crystal changes (reaction: H₂Se(g) → SeH* + H*; face: (110); cover of the other sites: H; site: two bonded surface atoms)", "what_changes": "the crystal", "here": "Ge, at two bonded surface atoms (bare Ge and bare Ge)"}, {"series": "dissociative adsorption, as the face changes (reaction: H₂Se(g) → SeH* + H*; crystal: Ge; cover of the other sites: H)", "what_changes": "the face", "here": "(110), at two bonded surface atoms (bare Ge and bare Ge)"}], "method": {"slab": "The slab has 5 atomic layers, and was built at the bulk's r²SCAN+rVV10 lattice constants. Its lowest layer is held, as is the underside's ending of H. The top's reconstruction and cover were chosen, and weren't tested against others. For this record DFT relaxed all but the 24 held atoms of the slab's 82 (Ge₆₀H₂₂), in a periodic cell of 12.00 by 11.31 Å at 90° (1.36 nm²) that is 25 Å high.", "dft": "Plane-wave PAW DFT in our DFT code, with a cutoff of 510 eV (around which the plane waves fade out), a 2×2 mesh of k-points shifted from Γ by 0.5 and 0.5 of a step, Gaussian smearing of 0.02 eV and a dipole correction. Each gas is one molecule in a box, at the same cutoff. Structures were converged on r²SCAN+rVV10's own forces, to 0.03 eV/Å unless a doubt says otherwise, by our optimiser, in which a learned potential only chooses the next point. Each energy is then a single point with a search for lower electronic states, magnetic ones included. The values in HSE06-D3(BJ), rev-vdW-DF2 and RPBE are such single points on r²SCAN+rVV10's structures, and not those methods' own minima or saddles. RPBE has no dispersion term, so can put a state that dispersion binds, as it does a large adsorbed molecule, far too high.", "search": "Paths were searched with the potential PET-MAD (PET-MAD-S 1.6, learned from r²SCAN without spin), with D3(BJ) added. From 2 choices of reacting atoms it relaxed 111 poses with the bonds half made, tried to climb from 16 of them to saddles, and drove the bonds from 10 other starts, and found 23 paths, repeats included. 3 of the lowest paths were then tried in DFT. The record gives one that runs downhill from the gas if there is one, and otherwise the lowest, preferring those without side reactions. Each saddle has a negative curvature in DFT, and was followed down on both sides. A lower path, or another reaction altogether, may exist. Any barrier between the gas and the path's start wasn't searched for in DFT.", "clusters": "A value “on a cluster” is the slab's in HSE06-D3(BJ), plus the named method's less HSE06-D3(BJ)'s on H14Ge6Se, which is cut from each structure around the reacting atoms, with H on its 10 cut bonds. A gas is its own cluster. Those runs are our DFT code's, all-electron and scalar-relativistic, with the functionals in x2c-TZVPPall with added diffuse functions, and with no counterpoise correction. CCSD(T) is on restricted Hartree–Fock orbitals, with a frozen core and frozen natural orbitals, in x2c-TZVPPall, and MP2 adds the step to x2c-QZVPPall with diffuse functions, without extrapolating. Whatever the cluster leaves out, such as most of a molecule's binding by dispersion, stays the hybrid's. As a test of the cut, the change from r²SCAN+rVV10 to HSE06-D3(BJ) in the barrier differs by 0.01 eV between cluster and slab, or 5% of that value.", "zero_point_terms": "They are harmonic, from the vibrations of 11 atoms at and around the reacting bonds, with all the others held. Each is for r²SCAN+rVV10's own states, and needn't suit a method whose value is between others.", "warnings": "The optimiser's points go through the program's interface for dynamics, which can warn of a trajectory's energy whenever the search jumps to an unrelated structure. A real change of electronic state at a given structure shows against its single point, and is then listed as a doubt."}, "known_errors": ["This sort of step missed our check against measurements. Against 3 measured activation energies of hydrides' and HCl's sticking on Si(001) and Ge(001), with zero-point terms added and the lowest of our mechanisms for each, r²SCAN+rVV10 was off by 0.33 eV on average (98% of their mean size), and too low in each. On the same structures the error was 0.26 eV (77%) in HSE06-D3(BJ), 0.21 eV (62%) in rev-vdW-DF2, 0.19 eV (57%) in RPBE. An apparent activation energy of sticking is only a rough measure of the saddle's energy from the gas.", "In 94 random steps of this kind, a second search with two to four times the tries found a path more than 0.1 eV lower, or one with no barrier, in 6, where barriers averaged 1.0 eV. Six slower ones hadn't ended, and neither search can find a mechanism that wasn't among its routes.", "On our structures, mostly of non-metals, VASP's single points repeated 133 of r²SCAN+rVV10's barriers to 0.008 eV on average (1% of their mean size), and 159 reaction energies to 0.012 eV (1%). A finer k-mesh moved such values by under 0.01 eV on average (under 1%), and by 0.17 eV at most.", "Energies are electronic ones, extrapolated to no smearing, with no zero-point, thermal or entropy terms and no spin–orbit coupling. They hold for this slab and coverage, and the slab's size wasn't varied for this case."], "reacting_bonds": {"site_and_mechanism": "SeH goes to a surface Ge atom and H to the other", "bonds_to_form": ["Se83–Ge8", "H84–Ge4"], "bonds_to_break": ["Se83–H84"]}, "outcome": "One saddle was found on the path.", "values": [{"quantity": "barrier", "definition": "The energy of the saddle less that of the path's start.", "eV": {"r²SCAN+rVV10": 0.21, "CCSD(T) on a cluster": 0.36, "HSE06-D3(BJ)": 0.28, "rev-vdW-DF2": 0.29, "RPBE": 0.27, "ωB97M-V on a cluster": 0.48}, "agreement": "The slab's 3 methods with dispersion span 0.08 eV, or 38% of r²SCAN+rVV10's value.", "zero_point_term_to_add_eV": {"r²SCAN+rVV10": -0.08}}, {"quantity": "saddle's energy from the gas", "definition": "The energy of the saddle less that of the reactants apart. It's negative where the saddle lies below the gas's level.", "eV": {"r²SCAN+rVV10": -0.52, "CCSD(T) on a cluster": -0.39, "HSE06-D3(BJ)": -0.58, "rev-vdW-DF2": -0.34, "RPBE": 0.16, "ωB97M-V on a cluster": -0.3}, "agreement": "The slab's 3 methods with dispersion agree on the sign, and span 0.24 eV, or 46% of r²SCAN+rVV10's value. RPBE, without dispersion, has the opposite sign to r²SCAN+rVV10.", "zero_point_term_to_add_eV": {"r²SCAN+rVV10": -0.01}}, {"quantity": "reverse barrier", "definition": "The energy of the saddle less that of the path's end.", "eV": {"r²SCAN+rVV10": 1.53, "CCSD(T) on a cluster": 1.76, "HSE06-D3(BJ)": 1.58, "rev-vdW-DF2": 1.3, "RPBE": 1.34, "ωB97M-V on a cluster": 1.84}, "agreement": "The slab's 3 methods with dispersion span 0.28 eV, or 18% of r²SCAN+rVV10's value.", "zero_point_term_to_add_eV": {"r²SCAN+rVV10": -0.08}}, {"quantity": "adsorption energy", "definition": "The energy of the path's start less that of the reactants apart. It's negative where the gas binds. In that state Ge8–Se83 formed already, though none of the step's bonds has parted. Only places near the reacting sites were searched.", "eV": {"r²SCAN+rVV10": -0.73, "CCSD(T) on a cluster": -0.75, "HSE06-D3(BJ)": -0.86, "rev-vdW-DF2": -0.62, "RPBE": -0.11, "ωB97M-V on a cluster": -0.78}, "agreement": "The slab's 3 methods with dispersion agree on the sign, and span 0.24 eV, or 33% of r²SCAN+rVV10's value. RPBE, without dispersion, has the same sign as r²SCAN+rVV10.", "zero_point_term_to_add_eV": {"r²SCAN+rVV10": 0.06}}, {"quantity": "reaction energy", "definition": "The energy of the path's end less that of the reactants apart. It's negative where the step releases energy. The product is the minimum in which this path ends, and may not be the lowest.", "eV": {"r²SCAN+rVV10": -2.05, "CCSD(T) on a cluster": -2.15, "HSE06-D3(BJ)": -2.16, "rev-vdW-DF2": -1.63, "RPBE": -1.18, "ωB97M-V on a cluster": -2.14}, "agreement": "The slab's 3 methods with dispersion agree on the sign, and span 0.53 eV, or 26% of r²SCAN+rVV10's value. RPBE, without dispersion, has the same sign as r²SCAN+rVV10.", "zero_point_term_to_add_eV": {"r²SCAN+rVV10": 0.06}}], "rate_constants": {"about": "log₁₀ of rates in s⁻¹ over one saddle at one site, by harmonic transition-state theory. Each takes its method's energies, and r²SCAN+rVV10's quantum vibrations of the atoms that the zero-point terms cover, with those under 50 cm⁻¹ raised to that. The spread is that of the methods with dispersion. It isn't the whole error, since tunnelling, other paths, anharmonic motion and the other atoms' entropy are left out. None is given where a barrier is too low for the theory, or from a molecule that the method binds by under 3kT. They haven't been checked against measurements, and aren't rates of growth or etching.", "tables": [{"of": "From the gas over the saddle. It's for a free site and an ideal gas at 1 Torr, and holds while adsorbed molecules mostly desorb again. None is given where they would mostly fill the site.", "rates": [{"celsius": 300, "log10_per_second": {"r²SCAN+rVV10": null, "CCSD(T) on a cluster": null, "HSE06-D3(BJ)": null, "rev-vdW-DF2": 4.6, "RPBE": 0.3, "ωB97M-V on a cluster": 4.3}}, {"celsius": 400, "log10_per_second": {"r²SCAN+rVV10": null, "CCSD(T) on a cluster": 4.6, "HSE06-D3(BJ)": null, "rev-vdW-DF2": 4.2, "RPBE": 0.5, "ωB97M-V on a cluster": 4.0}}, {"celsius": 500, "log10_per_second": {"r²SCAN+rVV10": null, "CCSD(T) on a cluster": 4.3, "HSE06-D3(BJ)": null, "rev-vdW-DF2": 4.0, "RPBE": 0.7, "ωB97M-V on a cluster": 3.7}}]}, {"of": "From the path's start over the saddle. The molecule can desorb instead, so this doesn't rank gases by how readily they react.", "rates": [{"celsius": 300, "log10_per_second": {"r²SCAN+rVV10": 11.2, "CCSD(T) on a cluster": 9.8, "HSE06-D3(BJ)": 10.6, "rev-vdW-DF2": 10.5, "RPBE": null, "ωB97M-V on a cluster": 8.8}, "spread_in_decades": 2.4}, {"celsius": 400, "log10_per_second": {"r²SCAN+rVV10": 11.4, "CCSD(T) on a cluster": 10.2, "HSE06-D3(BJ)": 10.9, "rev-vdW-DF2": 10.8, "RPBE": null, "ωB97M-V on a cluster": 9.3}, "spread_in_decades": 2.1}, {"celsius": 500, "log10_per_second": {"r²SCAN+rVV10": 11.5, "CCSD(T) on a cluster": 10.5, "HSE06-D3(BJ)": 11.1, "rev-vdW-DF2": 11.0, "RPBE": null, "ωB97M-V on a cluster": 9.7}, "spread_in_decades": 1.8}]}, {"of": "Backwards from the path's end over the saddle.", "rates": [{"celsius": 300, "log10_per_second": {"r²SCAN+rVV10": -0.2, "CCSD(T) on a cluster": -2.2, "HSE06-D3(BJ)": -0.6, "rev-vdW-DF2": 1.9, "RPBE": 1.5, "ωB97M-V on a cluster": -2.9}, "spread_in_decades": 4.8}, {"celsius": 400, "log10_per_second": {"r²SCAN+rVV10": 1.8, "CCSD(T) on a cluster": 0.0, "HSE06-D3(BJ)": 1.4, "rev-vdW-DF2": 3.5, "RPBE": 3.2, "ωB97M-V on a cluster": -0.6}, "spread_in_decades": 4.1}, {"celsius": 500, "log10_per_second": {"r²SCAN+rVV10": 3.2, "CCSD(T) on a cluster": 1.7, "HSE06-D3(BJ)": 2.9, "rev-vdW-DF2": 4.7, "RPBE": 4.4, "ωB97M-V on a cluster": 1.1}, "spread_in_decades": 3.6}]}]}, "states": {"about": "All of these are r²SCAN+rVV10's, unless a key names another method. An atom's number is its place in the cell, and a bonded neighbour is any atom within about 1.3 times the sum of the covalent radii, which at a saddle can be a mere contact. Energies count from the surface before the step, with any arriving gas far away. An imaginary wavenumber is from DFT's curvature along a direction that the optimiser's model gave, so its size is a lower limit. Stiff vibrations are the harmonic ones above 1300 cm⁻¹, of the atoms around the reacting bonds alone. Bader's charges are left out where their basins were doubtful, and on a slab with covalent bonds between like atoms, where their signs can mislead. Löwdin's are on another scale, and are too positive by the electrons that their orbitals miss, as their mean shows. A slab's gap and edges are those of the whole thin slab at its k-points, surface states and underside included, so they aren't the material's own. Those points omit Γ, so they can overstate even the slab's gap, and serve only to compare states. Where a molecule has no bound empty level, its LUMO is a state of its box. The dipole is the whole cell's, and is positive where its positive end is on top.", "in_order": [{"state": "the surface before the step", "is": "a minimum", "stiff_vibrations_per_cm": [2015, 2043], "bonded_neighbours_Å": {"Ge4": "Ge8 2.43, Ge7 2.43, Ge16 2.43", "Ge8": "Ge4 2.43, Ge5 2.50, Ge20 2.57"}, "loewdin_charges_e": {"Ge4": 0.18, "Ge8": -0.08, "mean of all atoms": 0.03}, "gap_eV": {"r²SCAN+rVV10": 0.98, "HSE06-D3(BJ)": 1.33}, "band_edges_from_the_vacuum_eV": {"r²SCAN+rVV10": {"highest_filled": -5.0, "lowest_empty": -4.02}, "HSE06-D3(BJ)": {"highest_filled": -5.14, "lowest_empty": -3.81}}, "dipole_e_Å": -0.06}, {"state": "the arriving gas", "is": "a molecule of H₂Se", "lengths_Å": {"Se83–H84": 1.46}, "stiff_vibrations_per_cm": [2427, 2441], "bonded_neighbours_Å": {"Se83": "H85 1.46, H84 1.46", "H84": "Se83 1.46"}, "loewdin_charges_e": {"Se83": -0.11, "H84": 0.12, "mean of all atoms": 0.04}, "homo_lumo_gap_eV": {"r²SCAN+rVV10": 5.63, "HSE06-D3(BJ)": 5.88}}, {"state": "the path's start", "is": "a minimum", "energy_eV": -0.73, "lengths_Å": {"Se83–Ge8": 2.67, "H84–Ge4": 3.28, "Se83–H84": 1.47}, "stiff_vibrations_per_cm": [1983, 2025, 2069, 2350], "bonded_neighbours_Å": {"Ge4": "Ge8 2.48, Ge7 2.50, Ge16 2.51", "Ge8": "Ge5 2.45, Ge20 2.45, Ge4 2.48, Se83 2.67", "Se83": "H84 1.47, H85 1.49, Ge8 2.67", "H84": "Se83 1.47"}, "loewdin_charges_e": {"Ge4": -0.16, "Ge8": 0.13, "Se83": 0.19, "H84": 0.13, "mean of all atoms": 0.03}, "gap_eV": {"r²SCAN+rVV10": 1.77, "HSE06-D3(BJ)": 2.13}, "dipole_e_Å": 0.28}, {"state": "the saddle", "is": "a saddle", "energy_eV": -0.52, "lengths_Å": {"Se83–Ge8": 2.57, "H84–Ge4": 2.01, "Se83–H84": 1.68}, "angles_deg": {"H84–Se83–Ge8": 70, "Se83–H84–Ge4": 131}, "imaginary_wavenumber_per_cm": 460, "stiff_vibrations_per_cm": [1989, 2028, 2353], "bonded_neighbours_Å": {"Ge4": "Ge8 2.45, Ge7 2.47, Ge16 2.48", "Ge8": "Ge20 2.42, Ge5 2.44, Ge4 2.45, Se83 2.57", "Se83": "H85 1.47, H84 1.68, Ge8 2.57", "H84": "Se83 1.68"}, "loewdin_charges_e": {"Ge4": -0.14, "Ge8": 0.14, "Se83": 0.09, "H84": 0.08, "mean of all atoms": 0.03}, "gap_eV": {"r²SCAN+rVV10": 1.83, "HSE06-D3(BJ)": 2.21}, "dipole_e_Å": 0.12}, {"state": "the path's end", "is": "a minimum", "energy_eV": -2.05, "lengths_Å": {"Se83–Ge8": 2.39, "H84–Ge4": 1.54, "Se83–H84": 4.08}, "stiff_vibrations_per_cm": [2031, 2047, 2049, 2387], "bonded_neighbours_Å": {"Ge4": "H84 1.54, Ge8 2.43, Ge16 2.43, Ge7 2.43", "Ge8": "Se83 2.39, Ge4 2.43, Ge5 2.43, Ge20 2.45", "Se83": "H85 1.47, Ge8 2.39", "H84": "Ge4 1.54"}, "loewdin_charges_e": {"Ge4": 0.09, "Ge8": 0.16, "Se83": -0.16, "H84": -0.02, "mean of all atoms": 0.03}, "gap_eV": {"r²SCAN+rVV10": 2.1, "HSE06-D3(BJ)": 2.46}, "dipole_e_Å": -0.1}]}, "structures": {"about": "Positions in Å of the reacting groups and the atoms that hold them, with the vacuum along +z. The slab is periodic in its plane, so two bonded atoms may be printed a cell apart. The minima and saddles are r²SCAN+rVV10's.", "the path's start": "Ge4 1.96 3.94 15.61; Ge5 6.01 4.25 15.15; Ge7 0.11 5.57 15.20; Ge8 3.85 5.40 14.98; Ge16 2.00 2.90 13.33; Ge20 4.00 7.09 13.21; Se83 4.10 6.88 17.19; H84 3.07 6.07 17.85; H85 3.09 7.91 16.81", "the saddle": "Ge4 2.01 4.04 15.46; Ge5 6.02 4.26 15.15; Ge7 0.10 5.59 15.18; Ge8 3.92 5.48 14.94; Ge16 1.97 2.82 13.30; Ge20 4.02 7.16 13.19; Se83 3.69 6.24 17.38; H84 2.79 4.83 17.13; H85 2.46 7.01 17.11", "the path's end": "Ge4 1.99 4.22 15.19; Ge5 6.02 4.23 15.19; Ge7 0.01 5.64 15.19; Ge8 4.00 5.58 15.19; Ge16 2.00 2.81 13.20; Ge20 4.00 7.08 13.24; Se83 4.06 6.76 17.27; H84 1.99 3.34 16.45; H85 2.61 6.95 17.28"}, "run_times": ["relaxations with the learned potential PET-MAD and D3(BJ) (82 atoms): 18 s on 8 vCPUs (Intel Xeon).", "search for the step's paths with the learned potential PET-MAD and D3(BJ) (85 atoms): 1,335 s on 16 vCPUs (Intel Xeon).", "r²SCAN+rVV10 relaxation in our DFT code, with the learned potential PET-MAD choosing the steps, 4 runs (82 to 85 atoms): 60 to 157 s each on 16 vCPUs (AMD EPYC, Intel Xeon).", "r²SCAN+rVV10 single point in our DFT code, with a search for lower electronic states, 7 runs (82 to 85 atoms): 108 to 379 s each on 16 vCPUs (AMD EPYC, AMD EPYC 9755, Intel Xeon).", "r²SCAN+rVV10 relaxation of a molecule in our DFT code, with the learned potential PET-MAD choosing the steps (3 atoms): 20 s on 8 vCPUs (AMD EPYC).", "r²SCAN+rVV10 single point of a molecule in our DFT code, with a search for lower electronic states (3 atoms): 17 s on 8 vCPUs (AMD EPYC).", "r²SCAN+rVV10 search for saddles and their ends in our DFT code, with the learned potential PET-MAD choosing the steps (85 atoms): 2,328 s on 16 vCPUs (Intel Xeon).", "rev-vdW-DF2 single point of a molecule in our DFT code, with a search for lower electronic states (3 atoms): 12 s on 8 vCPUs (AMD EPYC).", "RPBE single point of a molecule in our DFT code, with a search for lower electronic states (3 atoms): 6 s on 8 vCPUs (AMD EPYC).", "HSE06-D3(BJ) single point of a molecule in our DFT code, with a search for lower electronic states (3 atoms): 12 s on 8 vCPUs (AMD EPYC).", "rev-vdW-DF2 single point in our DFT code, with a search for lower electronic states (82 atoms): 96 s on 16 vCPUs (AMD EPYC).", "RPBE single point in our DFT code, with a search for lower electronic states (82 atoms): 79 s on 16 vCPUs (AMD EPYC).", "HSE06-D3(BJ) single point in our DFT code, with a search for lower electronic states (82 atoms): 23 s on one H200.", "rev-vdW-DF2 single points on 3 structures in our DFT code, with a search for lower electronic states (85 atoms): 380 s on 16 vCPUs (Intel Xeon).", "RPBE single points on 3 structures in our DFT code, with a search for lower electronic states (85 atoms): 437 s on 16 vCPUs (Intel Xeon).", "HSE06-D3(BJ) single points on 3 structures in our DFT code, with a search for lower electronic states (85 atoms): 67 s on one H100.", "r²SCAN+rVV10 force constants by finite differences in our DFT code, 4 runs (82 to 85 atoms): 478 to 1,687 s each on 16 vCPUs (AMD EPYC, Intel Xeon).", "r²SCAN+rVV10 force constants by finite differences in our DFT code (3 atoms): 35 s on 8 vCPUs (AMD EPYC).", "single points of a molecule or a capped cluster in HSE06-D3(BJ), ωB97M-V, r²SCAN+rVV10, in a triple-zeta basis, in our DFT code, 5 runs (3 to 21 atoms): 4 to 51 s each on 8 vCPUs (AMD EPYC, AMD EPYC 9755, Intel Xeon).", "CCSD(T) of a molecule or a capped cluster in a triple-zeta basis, with MP2 in a quadruple-zeta one, in our DFT code, 4 runs (18 to 21 atoms): 44 to 822 s each on 32 vCPUs (AMD EPYC, Intel Xeon).", "CCSD(T) of a molecule or a capped cluster in a triple-zeta basis, with MP2 in a quadruple-zeta one, in our DFT code (3 atoms): 5 s on 8 vCPUs (AMD EPYC)."]}